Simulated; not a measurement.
{"formula": "Mn3Ni2Si", "space_group": "Fd-3m", "property": "relaxed structure and formation energy", "method": {"name": "r²SCAN", "program": "dft", "known_error": "On magnetic metals in our tests, it missed measured formation enthalpies by 0.08 eV per atom and volumes by 2% on average. Its competing phases and elements may have used one too. Put on one zero, their energies agreed within 0.13 meV per atom in nine of ten, but about one magnetic run in fifty ended in another state."}, "notes": ["A learned potential took the relaxation's first steps, and DFT finished it. No distortion of lower symmetry was looked for, except any that an order of spins or orbitals brings, so the crystal may be unstable against one.", "The hull is built from a list of measured and predicted phases of these elements, in the same method. Most of those were relaxed by a learned potential and then loosely by DFT, which in a few left the potential's cell as it was.", "In our tests the cohesive energies of 22 transition metals missed by 0.4 eV per atom on average, and a compound carries its elements' errors in proportion.", "The states at the Fermi level are averaged over about 0.1 eV.", "The formation energy is relative to antiferromagnetic δ-Mn (lower in r²SCAN than its usual form), ferromagnetic fcc Ni and diamond Si.", "Our list of phases has no other structure of this formula, so none was compared.", "r²SCAN can give a metal moments that are too large, or that the real one lacks, and can choose the wrong order.", "r²SCAN's large moments on Mn made several metals' volumes over 5% too large in our tests."], "caution": "Some of these results are doubtful; see the notes after them.", "structure": {"origin_choice": 2, "cell": {"a": 10.677}, "sites": [["Mn", "48f", 0.4353, 0.125, 0.125], ["Ni", "32e", 0.209, 0.209, 0.209], ["Si", "16c", 0, 0, 0]], "relaxed_in": "r²SCAN", "before_relaxation": {"source": "a calculated one from the Materials Project", "space_group": "Fd-3m", "origin_choice": 2, "cell": {"a": 10.688}, "sites": [["Mn", "48f", 0.4345, 0.125, 0.125], ["Ni", "32e", 0.2111, 0.2111, 0.2111], ["Si", "16c", 0, 0, 0]]}}, "values": {"formation_energy_eV_per_atom": -0.409, "energy_above_hull_meV_per_atom": 0, "cohesive_energy_eV_per_atom": 4.35, "band_gap_eV": 0.0, "states_at_fermi_level_per_eV_per_atom": 0.53, "unenhanced_sommerfeld_coefficient_mJ_per_K2_per_mol_of_atoms": 1.25, "density_g_per_cm3": 6.77, "volume_Å3_per_atom": 12.68, "magnetic_order": "ferrimagnetic", "kind_of_order_is_decided_in_this_method": false, "net_moment_μB_per_formula_unit": 4.21, "dimensions_of_bonding": 3, "is_polar": false, "nearest_neighbours_Å": {"Ni–Si": 2.32, "Mn–Ni": 2.52}, "neighbours": {"Mn": "4 Ni (2 at 2.52 and 2 at 2.73 Å), 2 Si at 2.73 Å and 8 Mn (4 at 2.82 and 4 at 2.86 Å)", "Ni": "3 Si at 2.32 Å, 6 Mn (3 at 2.52 and 3 at 2.73 Å) and 3 Ni at 2.54 Å [icosahedron]", "Si": "6 Ni at 2.32 Å and 6 Mn at 2.73 Å [icosahedron]"}, "shortest_distances_of_other_pairs_Å": {"Si–Si": 3.77}, "lowest_mixture_of_other_formulas": [{"formula": "MnNi", "space_group": "Pm-3m", "share_of_atoms": 0.444, "formation_energy_eV_per_atom": -0.292, "structure_is_from": "the Materials Project"}, {"formula": "MnNiSi", "space_group": "Pnma", "share_of_atoms": 0.333, "formation_energy_eV_per_atom": -0.529, "structure_is_from": "the Materials Project"}, {"formula": "Mn3Si", "space_group": "I4/mmm", "share_of_atoms": 0.222, "formation_energy_eV_per_atom": -0.283, "structure_is_from": "our own calculations"}], "energy_above_that_mixture_meV_per_atom": -40}, "notes_on_the_results": {"notes": ["The relaxed crystal is itself among the listed phases, one from the Materials Project, and the Materials Project or the COD lists a sample in its space group.", "The magnetic order is undecided, since the lowest states are too close to rank with confidence.", "In its magnetic order, a distortion strains the crystal by up to 0.6% and shifts atoms by up to 0.06 Å, which is averaged out in the structure that is given."]}, "run_times": {"relaxation_and_ground_state": ["The learned potential PET-OMat, first guess at the structure, which DFT may not use (24 atoms): 9 s on 4 vCPUs (AMD EPYC).", "r²SCAN single point (24 atoms, 3×3×3 k-mesh, spin-polarised): 17 s on 4 vCPUs (AMD EPYC).", "r²SCAN single point, 16 runs (spin-polarised): from 14 s (24 atoms, 6×6×6 k-mesh, light settings) to 3.5 min (96 atoms, 64 k-points, light settings) on 16 vCPUs (AMD EPYC), summing to 11 min.", "r²SCAN relaxation, 5 runs (spin-polarised): from 22 s to 52 s (both of those: 24 atoms, 5×5×5 k-mesh, 6 steps) on 16 vCPUs (AMD EPYC), summing to 2.9 min.", "r²SCAN single point (24 atoms, 6×6×6 k-mesh, spin-polarised, light settings): 41 s on 16 vCPUs (AMD EPYC).", "r²SCAN single point with band energies (24 atoms, 8×8×8 k-mesh, bands at 94 k-points, spin-polarised): 66 s on 16 vCPUs (AMD EPYC).", "Together these used 4.3 vCPU-hours."]}}